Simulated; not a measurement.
{"formula": "ZrVSn", "space_group": "P4/nmm", "property": "magnetic ordering temperature, exchange couplings and magnons", "method": {"name": "r²SCAN linear response, with a classical Monte Carlo", "program": "The DFT code and UppASD 6.0.2"}, "notes": ["The spins are turned slightly, with all the electrons free to relax, and the energy is mapped on E = −Σ J e·e over pairs of unit vectors, so a positive J favours parallel spins.", "The Curie–Weiss temperature is much rougher than an ordering temperature, and can have the wrong sign where couplings compete.", "A coupling's neighbours are the number of such pairs that an atom of its first site has, on average.", "The values leave out spin–orbit coupling.", "The remaining notes are on the crystal's structure and ground state.", "r²SCAN's large moments on V made several metals' volumes over 5% too large in our tests."], "caution": "Some of these results are doubtful; see the notes after them.", "structure": {"origin_choice": 2, "cell": {"a": 3.936, "c": 7.749}, "sites": [["Zr", "2c", 0.25, 0.25, 0.3652], ["V", "2a", 0.75, 0.25, 0], ["Sn", "2c", 0.25, 0.25, 0.7473]], "relaxed_in": "r²SCAN", "starting_structure": "a calculated one from the Alexandria database"}, "values": {"neel_temperature_K": 704, "mean_field_temperature_K": 1410, "curie_weiss_temperature_K": -2270, "model_keeps_the_order": true, "magnon_bandwidth_meV": 550, "fastest_magnon_speed_km_per_s": 160, "slowest_magnon_speed_km_per_s": 71, "mean_spins_with_what_they_induce_μB": {"V": 1.5}, "chief_couplings": [{"pair": "V–V", "distance_Å": 2.78, "neighbours": 4, "spins": "opposed", "J_meV": -109.9}, {"pair": "V–V", "distance_Å": 3.94, "neighbours": 4, "spins": "parallel", "J_meV": -31.4}, {"pair": "V–V", "distance_Å": 5.57, "neighbours": 4, "spins": "parallel", "J_meV": 9.5}, {"pair": "V–V", "distance_Å": 6.22, "neighbours": 8, "spins": "opposed", "J_meV": -1.5}, {"pair": "V–V", "distance_Å": 9.94, "neighbours": 8, "spins": "parallel", "J_meV": -1.3}, {"pair": "V–V", "distance_Å": 9.94, "neighbours": 8, "spins": "parallel", "J_meV": -0.3}]}, "ground_state": {"method": "r²SCAN", "program": "dft", "energy_above_hull_meV_per_atom": 64, "magnetic_order": "antiferromagnetic"}, "notes_on_the_results": {"notes": ["The state that began with all its spins parallel has lost its moments, and lies 123 meV per spin above this order in r²SCAN, which is far less than parallel spins do in the model. So its spins don't follow the model, and none of these values can be relied on.", "In this calculation it is a metal.", "All of one atom's couplings add up to: V +365 meV. In such a sum each counts as positive where it favours this order. The model fades them out between 12 and 24 Å, and each sum is of the faded ones, though the chief couplings are given whole. In the model, parallel spins lie 475 meV per spin above this order, with the structure held.", "In the model this order is stable against every small turn, so no spiral, canting or other order lies lower.", "In one direction its order has next to no stiffness, since its layers or chains are hardly coupled or since couplings cancel, and a lone layer or chain of such spins never quite orders. So the Monte Carlo's figure is only an estimate: the temperature at which the order spreads across the finite sample that was simulated, or across one of its layers. Whether and where the real crystal orders would depend on its anisotropy and on quantum fluctuations, which are left out. Couplings that oppose this order cancel 34% of those that favour it. The Monte Carlo's figure is sensitive to errors in that share.", "The magnons are from linear spin-wave theory without anisotropy. The higher magnons would be broadened by the electrons' spin flips.", "The response is on a k-mesh of 400 points, with a smearing of 0.1 eV.", "A metal's distant couplings converge slowly. In our test on 142 metals of up to 16 atoms, by the force theorem, a k-mesh 1.5 times as fine, with the couplings faded out by 36 Å, changed the mean-field temperature by a median 1%. It changed those stiffnesses and magnon speeds that we would give as values by a median 3%, and one in ten by over 14%, and it reversed the order's stability against small turns in 9 of the metals.", "The remaining notes are on the crystal's structure and ground state.", "Another structure of this formula, one built by analogy with a form of ZrVGe, in space group I4/mmm, lies 11 meV per atom below the crystal.", "Only some starts reach its moments, and DFT often gives such a metal moments that the real one lacks, so this one's may not be real."]}, "run_times": {"this_property": ["r²SCAN single point (12 atoms, 64 k-points, spin-polarised, light settings): 24 s on 4 vCPUs (Intel Xeon).", "r²SCAN single point with exchange couplings (12 atoms, 400 k-points, spin-polarised): 14 min on 8 vCPUs (Intel Xeon).", "UppASD, classical Heisenberg Monte Carlo temperature scan with the model's ground state and spin waves (4 spins and 1,932 couplings per cell, supercells of some thousands of spins): 13 min on 2 vCPUs (AMD EPYC).", "Together these used 2.4 vCPU-hours."]}}